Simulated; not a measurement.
{"formula": "SrLa3Ti4O12", "space_group": "P1", "property": "spontaneous polarisation and its reversal", "method": {"name": "r²SCAN+U (U = 1.4 eV on Ti), with a search for a non-polar structure from which the Berry phase could be followed, at 0 K", "program": "The DFT code, with our own scripts for that search", "known_error": "The error of these figures isn't known, since our tests against measurement counted no such run."}, "notes": ["Of four far references that were found, DFT was given only the one that a learned potential, PET-OMat, chose after relaxing each itself. No value here is the potential's.", "References were sought only in the cell of the crystal's magnetic order. An antipolar order that needs a larger cell wasn't tried, and could lie far lower, even below the crystal.", "The search can miss a real ferroelectric, as in our tests it did NaNO₂, which reverses by turning its groups.", "The remaining notes are on the crystal's structure and ground state.", "r²SCAN+U can choose the wrong magnetic order, or give one to a crystal that really has none.", "A U can give moments to a compound with one d electron that really has none, as it does the metal SrVO₃, and VO₂, whose ions really pair.", "With a U, an order of the d orbitals can distort a crystal far more than it really does."], "caution": "Some of these results are doubtful; see the notes after them.", "structure": {"cell": {"a": 5.608, "b": 5.622, "c": 7.898, "alpha": 90.18, "beta": 90.48, "gamma": 90.02}, "sites": [["Sr", "1a", 0, 0, 0], ["La", "1a", 0.4329, 0.5018, 0.5006], ["La", "1a", 0.5039, 0.5147, 0.0009], ["La", "1a", 0.9306, 0.0129, 0.4998], ["Ti", "1a", 0.4671, 0.0056, 0.2491], ["Ti", "1a", 0.4674, 0.006, 0.7519], ["Ti", "1a", 0.9681, 0.5077, 0.2485], ["Ti", "1a", 0.9684, 0.5078, 0.7529], ["O", "1a", 0.1733, 0.2248, 0.2917], ["O", "1a", 0.1812, 0.2342, 0.704], ["O", "1a", 0.2519, 0.7126, 0.7866], ["O", "1a", 0.2677, 0.7164, 0.216], ["O", "1a", 0.4649, 0.0842, 0.9939], ["O", "1a", 0.4749, 0.9333, 0.5054], ["O", "1a", 0.674, 0.2901, 0.2894], ["O", "1a", 0.6921, 0.2926, 0.7051], ["O", "1a", 0.751, 0.7743, 0.7833], ["O", "1a", 0.7588, 0.784, 0.2187], ["O", "1a", 0.9558, 0.4417, 0.9918], ["O", "1a", 0.9833, 0.5854, 0.5059]], "relaxed_in": "r²SCAN+U (U = 1.4 eV on Ti)", "starting_structure": "a guess, made by putting other elements into another crystal's structure, and relaxing or resizing it with learned potentials"}, "values": {"spontaneous_polarisation_μC_per_cm2": null, "switching_barrier_upper_bound_meV_per_atom": null, "polar_well_depth_upper_bound_meV_per_atom": null, "ideal_switching_field_upper_bound_MV_per_cm": null}, "ground_state": {"method": "r²SCAN+U", "program": "dft", "energy_above_hull_meV_per_atom": 0, "magnetic_order": "antiferromagnetic", "kind_of_order_is_decided_in_this_method": false}, "notes_on_the_results": {"notes": ["Those differ slightly, which adds to the error of any difference between the runs, and can by itself fail a check.", "This run failed a check, so its figures are only in these notes, as calculated, and aren't given as values. The non-polar structure that was found is so distant that, without a firm path to it, it says little of the polar well.", "No polarisation or barrier is given. The reference is a non-polar structure halfway to the reversed crystal, but its moments aren't the crystal's. Each atom is taken straight to a nearby place of its kind in the reversed copy, so routes on which a group turns far, and most on which layers slide, aren't tried.", "Relaxed with its symmetry held, the reference has space group P-1, and came out 298 meV per atom above the crystal.", "With its own axes and origin, it has a = 5.89 Å, b = 5.972 Å, c = 7.529 Å, alpha = 90.01°, beta = 90.03° and gamma = 90.4°, with Sr at 1a (0, 0, 0), La at 1b (0, 0, 0.5), La at 2i (0.4974, 0.4913, 0.249), Ti at 1c (0, 0.5, 0), Ti at 1d (0.5, 0, 0), Ti at 1f (0.5, 0, 0.5), Ti at 1g (0, 0.5, 0.5), O at 2i (0.0017, 0.3974, 0.2474), O at 2i (0.2628, 0.716, 0.0435), O at 2i (0.2651, 0.2856, 0.9567), O at 2i (0.2713, 0.7255, 0.4573), O at 2i (0.2717, 0.2755, 0.5441) and O at 2i (0.4989, 0.0726, 0.2487).", "The search found only far references, which take a large shear, or a shift of over 1.2 Å for some atom or 0.56 Å as a root mean square. A real crystal may well not switch by so long a route.", "With a U this crystal's electrons have several states, which weren't searched again in the reference. That could therefore lie lower, so its energy, the well's depth and the field aren't given as values. Where a reference slides back into the crystal, it is relaxed again from a symmetric filling of the orbitals, which can leave it tens of meV per atom too high.", "The remaining notes are on the crystal's structure and ground state.", "The crystal's relaxation began in space group P2 with 20 atoms in the primitive cell, and didn't keep that symmetry.", "Against the structure on which the magnetic orders were first compared, the lowest one's relaxation shifts atoms by up to 0.29 Å."]}, "run_times": {"this_property": ["The learned potential PET-OMat, screening of polarisation-switching paths (40 atoms, 4 paths): 50 s on 4 vCPUs (AMD EPYC).", "r²SCAN+U relaxation (40 atoms, 36 k-points, spin-polarised, 11 steps): 2.2 min on 16 vCPUs (AMD EPYC).", "r²SCAN+U relaxation (40 atoms, 36 k-points, spin-polarised, 2 steps): 2.8 min on 16 vCPUs (AMD EPYC).", "r²SCAN+U single point (40 atoms, 90 k-points, spin-polarised): 3.9 min on 16 vCPUs (AMD EPYC).", "r²SCAN+U single point with band energies, 3 runs (40 atoms, 90 k-points, spin-polarised): from 3.4 min (bands at 15 k-points) to 5.6 min (bands at 145 k-points) on 16 vCPUs (AMD EPYC), summing to 14 min.", "Together these used 6.3 vCPU-hours."]}}